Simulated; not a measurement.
{"formula": "NdScO3", "space_group": "Pnma", "property": "the electronic and static permittivities, Born charges and optical vibrations at Γ", "method": {"name": "a repeat of the dielectric response, starting from the crystal as relaxed in r²SCAN", "program": "VASP 6.6.1", "run_in": "r²SCAN", "the_first_calculation_was_run_in": "r²SCAN", "as_run": ["VASP calculated the response to a field from finite fields, and the vibrations at Γ from displacements in r²SCAN, for the crystal as our DFT code relaxed it."], "by_quantity": ["birefringence: r²SCAN, of the electrons alone, at long wavelengths; in size", "refractive index: r²SCAN, of the electrons alone, at long wavelengths"], "the_first_calculation_in_general": "Perturbation theory gives the electronic permittivity and, except in most magnets, the Born charges. Where it can't take the ground state's functional, another stands in. Harmonic vibrations give the ions' part. Against measurements, r²SCAN's electronic permittivity was typically 5% off (HSE06's 2%), at worst 31% high or 66% low, and the top frequency 3%. Across 120 crystals, r²SCAN's static permittivity was typically 4% off below 20, and 21% above. Our DFT code gives the electrons' response and force constants. A repeat uses VASP. Our own scripts take slopes where runs give only forces or Berry phases, impose symmetry and sum rules, find the modes, and apply Gonze and Lee's formulas.", "caveats": ["VASP's response to a field is on a fixed k-mesh, and unlike our DFT code's has no test of its own error.", "Our PAW files hold the 4f electrons of Nd in the core, as those of a trivalent ion, so its 4f moments and levels are left out unless a method treats that shell by name."]}, "notes": ["VASP calculated the response to a field from finite fields, and the vibrations at Γ from displacements in r²SCAN, for the crystal as our DFT code relaxed it.", "VASP's response to a field is on a fixed k-mesh, and unlike our DFT code's has no test of its own error. We set its finite fields up to 2.5 times as strong as those from which VASP warns of tunnelling.", "The f projector that our DFT code uses for Nd was set by agreement with VASP, so the two codes aren't wholly independent here."], "values": {"electronic_permittivity": 4.52, "static_permittivity": 24.2, "refractive_index": 2.126, "birefringence": 0.054, "lowest_optical_vibration_at_Γ_in_cm⁻¹": 91, "highest_vibration_at_Γ_without_the_longitudinal_shift_in_cm⁻¹": 668, "highest_vibration_at_Γ_with_the_longitudinal_shift_in_cm⁻¹": 668}, "structure": {"cell": {"a": 5.8, "b": 8.02, "c": 5.579}, "sites": [["Nd", "4c", 0.0562, 0.25, 0.4844], ["Sc", "4a", 0, 0, 0], ["O", "4c", 0.4602, 0.25, 0.6081], ["O", "8d", 0.2002, 0.5572, 0.6991]], "relaxed_in": "r²SCAN", "starting_structure": "a measured one from the Crystallography Open Database"}, "notes_on_the_results": {"notes": ["Electronic permittivity ε∞, with the ions held: 4.56 along a, 4.38 along b and 4.61 along c, with a mean of 4.52. Well below the gap and above the vibrations, the mean gives a refractive index of 2.126, and the birefringence is 0.054.", "Born charges in e, as means over directions: Nd +3.97 (principal values +3.66, +3.93 and +4.33), Sc +3.98, O1 −2.67 (principal values −3.13, −2.88 and −2.00), O2 −2.64 (principal values −3.28, −2.47 and −2.17).", "Static permittivity, with the ions free and the cell held: 22.3 along a, 24.3 along b and 26.0 along c, with a mean of 24.2. Of the 19.7 that the ions add to the mean, 3.74 comes from the vibration at 168 cm⁻¹ (kinetic energy 54% O, 30% Nd and 15% Sc), 3.55 from that at 149 cm⁻¹ (65% O, 22% Nd and 13% Sc) and 2.12 from that at 194 cm⁻¹ (40% O, 36% Nd and 24% Sc). The lowest vibration that adds 0.1 or more is at 105 cm⁻¹ (82% Nd and 13% Sc), and adds 0.20. The polar vibrations' mean frequency, weighted by what each adds and taken over inverse squares, is 203 cm⁻¹.", "Optical vibrations at Γ, without the longitudinal shift, run from 91 to 668 cm⁻¹, and number 57. The lowest one's kinetic energy is 82% Nd and 12% O, and the highest one's 100% O. With the field that a long polar wave brings, the polar vibrations reach 662 cm⁻¹ at most, so the highest frequency is still the 668 of one that isn't polar."]}, "run_times": {"this_calculation": ["VASP, r²SCAN finite-field permittivity and Born charges with their ground state (20 atoms, 48 k-points): 45 min on 16 vCPUs (Intel Xeon).", "VASP, r²SCAN forces in one displaced cell for Γ phonons, 17 runs (20 atoms, 36 k-points): 2.1 to 5.9 min each on 16 vCPUs, summing to 57 min.", "Together these used 27 vCPU-hours."]}}